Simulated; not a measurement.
{"formula": "Ca6GaN5", "space_group": "P6_3/mcm", "property": "quasiparticle band gap", "method": {"name": "G₀W₀ from r²SCAN, without phonons or spin–orbit coupling, but for the values that name the coupling", "program": "dft", "known_error": "In our tests on 44 semiconductors without heavy atoms, none an oxide, G₀W₀ from r²SCAN missed the measured band gap by 0.15 eV on average, and was more often too wide."}, "notes": ["For the gap with spin–orbit coupling, each band edge is moved as the coupling moves it in r²SCAN.", "The DFT code gives the quasiparticle levels, and our own scripts extrapolate them in plane waves and k-points and interpolate them onto a denser mesh of k-points."], "values": {"band_gap_eV": 1.77, "gap_type": "indirect", "valence_top_at": "K", "conduction_bottom_at": "Γ", "least_direct_gap_eV": 2.03, "least_direct_gap_at": "Γ", "numerical_error_eV": 0.07, "quasiparticle_weight_at_valence_top": 0.72, "quasiparticle_weight_at_conduction_bottom": 0.8, "gap_between_the_same_states_in_r²SCAN_eV": 1.07, "gap_between_the_same_states_with_bare_exchange_eV": 7.4, "band_gap_with_spin_orbit_eV": 1.77, "least_direct_gap_with_spin_orbit_eV": 2.03}, "structure": {"cell": {"a": 6.287, "c": 12.131}, "sites": [["Ca", "12k", 0.4099, 0, 0.1228], ["Ga", "2a", 0, 0, 0.25], ["N", "4d", "1/3", "2/3", 0], ["N", "6g", 0.7036, 0, 0.25]], "relaxed_in": "r²SCAN", "starting_structure": "a calculated one from the Materials Project"}, "ground_state": {"method": "r²SCAN", "program": "dft", "energy_above_hull_meV_per_atom": 0, "band_gap_eV": 1.07, "magnetic_order": "none"}, "notes_on_the_results": {"notes": ["On 32 k-points, with the screening and the empty bands cut off at 100 eV, G₀W₀'s gap is an unconverged 1.40 eV. Extrapolating the mesh, from 18 and 32 points, changes that by −0.02 eV. Extrapolating the basis, by runs with harder PAW files and cutoffs of up to 260 eV on a coarser mesh, and by a remainder that is fitted to higher cutoffs in small cells, changes it by +0.38 eV. An edge lies between the mesh's points, where the correction is interpolated. The numerical error is about ±0.07 eV, mostly from the basis.", "Spin–orbit coupling changes r²SCAN's gap by under 0.02 eV."]}, "run_times": {"this_property": ["G₀W₀@r²SCAN quasiparticle energies with their ground state, 3 runs (24 atoms): from 29 s (18 k-points, 1,041 bands, 100 eV screening cutoff) to 50 s (32 k-points, 1,041 bands, 100 eV screening cutoff) on 16 vCPUs (AMD EPYC), summing to 2.0 min.", "G₀W₀@r²SCAN quasiparticle energies with their ground state, 2 runs (24 atoms, 4 k-points): 23 s (1,041 bands, 100 eV screening cutoff) and 69 s (1,121 bands, 105 eV screening cutoff) on 4 vCPUs (AMD EPYC).", "G₀W₀@r²SCAN quasiparticle energies with their ground state (24 atoms, 4 k-points, 4,060 bands, 260 eV screening cutoff): 77 s on 60 vCPUs (Intel Xeon).", "r²SCAN single point with band energies (24 atoms, 32 k-points, bands at 7 k-points): 15 s on 4 vCPUs (AMD EPYC).", "r²SCAN+SOC single point with band energies (24 atoms, 32 k-points, with a search for the band edges over many further k-points): 24 s on 16 vCPUs (AMD EPYC).", "Together these used 2.0 vCPU-hours."]}}